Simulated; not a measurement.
{"formula": "Ta2Nb4In3C3", "space_group": "C2/c", "property": "plasma frequency and Fermi velocity", "method": {"name": "r²SCAN", "program": "The DFT code and BoltzTraP2 26.3.1", "known_error": "In our tests on 28 metals, its plasma frequencies missed the measured ones by 13% in the median and were mostly too high, most of all in the magnets Fe and FeSn, at 1.7 and 2.6 times the measured."}, "notes": ["BoltzTraP2 interpolated the bands from 3282 irreducible k-points. The sums over the Fermi surface are at 300 K, without spin–orbit coupling. The plasma frequency is Drude's, unscreened. All electrons are taken to have one mean free path λ, which isn't calculated. Correlations that make electrons heavier are left out."], "values": {"plasma_frequency_eV": 4.0, "rms_fermi_velocity_1e5_m_per_s": 4.82, "resistivity_times_mean_free_path_1e-16_ohm_m2": 15.9, "lowest_plasma_frequency_eV": 2.9, "highest_plasma_frequency_eV": 4.45, "resistivity_times_mean_free_path_along_best_axis_1e-16_ohm_m2": 13.3, "resistivity_times_mean_free_path_along_worst_axis_1e-16_ohm_m2": 26.2}, "structure": {"cell": {"a": 9.512, "b": 5.493, "c": 14.782, "beta": 102.35}, "sites": [["Ta", "8f", 0.0572, 0.0844, 0.9181], ["Nb", "8f", 0.1111, 0.4188, 0.0834], ["Nb", "8f", 0.2213, 0.4156, 0.4167], ["In", "4e", 0, 0.5858, 0.25], ["In", "8f", 0.1655, 0.0828, 0.2494], ["C", "4c", 0.25, 0.25, 0], ["C", "8f", 0.0821, 0.2465, 0.5]], "relaxed_in": "r²SCAN", "starting_structure": "a calculated one from the Open Quantum Materials Database"}, "ground_state": {"method": "r²SCAN", "program": "dft", "energy_above_hull_meV_per_atom": 15, "magnetic_order": "none"}, "notes_on_the_results": {"notes": ["The plasma frequency is 4.45 eV along b, 4.45 along a and 2.90 normal to the ab plane, with a root mean square of 4.00. On their own k-mesh, these sums have 0.41 states per eV and atom at the Fermi level.", "The resistivity times λ is 13.3 × 10⁻¹⁶ Ω m² along a, 13.4 along b and 26.2 normal to the ab plane, with a harmonic mean of 15.9."]}, "run_times": {"this_property": ["r²SCAN single point with band energies, 13 runs (24 atoms, 120 k-points): from 22 s (bands at 61 k-points) to 3.2 min (bands at 821 k-points) on 16 vCPUs, summing to 23 min.", "BoltzTraP2, band interpolation and Boltzmann transport, 4 runs (24 atoms): from 5 s (9 bands, 61 irreducible k-points) to 10 s (10 bands, 1,175 irreducible k-points) on 4 vCPUs (Intel Xeon), summing to 26 s.", "BoltzTraP2, band interpolation and Boltzmann transport (24 atoms, 10 bands, 3,282 irreducible k-points): 27 s on 32 vCPUs (Intel Xeon).", "Together these used 6.3 vCPU-hours."]}}